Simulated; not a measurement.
{"formula": "Sr6YMn(BO3)6", "space_group": "P-1", "property": "infrared spectrum", "method": {"name": "r²SCAN+U (U = 1.7 eV on Mn), from the harmonic vibrations at Γ and the Born charges, with those charges from Berry phases, and with the electronic permittivity in HSE06", "program": "dft", "known_error": "In our tests of r²SCAN on 200 measured infrared and Raman lines of 41 crystals, half of the frequencies were within 1.6% and nine in ten within 7%, soft ones worst, but no intensity was compared with a measurement; none of those tests was on a magnet."}, "notes": ["In our tests HSE06's electronic permittivity was 5% below the measured one in MnO, and 7 to 25% below PBEsol+U's in four oxides.", "By symmetry, the optical modes are 45Ag, seen in Raman spectra alone; and 48Au, seen in infrared spectra alone.", "Only a few kinds of bond are examined in naming a mode's motion, so it may also stretch others.", "The lines are at their harmonic, transverse frequencies. Stability away from Γ wasn't calculated. Intensities are areas, averaged over directions and for a mole of the formula as it's written. A relative one has the largest as 100, and is null where symmetry forbids the line. Only the main shares of the kinetic energy are given.", "The remaining notes are on the crystal's structure and ground state.", "In our tests on oxides, the gap in r²SCAN with a U missed measured ones by 0.5 eV on average, and was about as often too wide as too narrow.", "r²SCAN+U can choose the wrong magnetic order, or give one to a crystal that really has none.", "With a U, an order of the d orbitals can distort a crystal far more than it really does."], "caution": "The crystal's structure or ground state is in some doubt; see the notes after the results.", "values": {"infrared_active_lines": 48, "strongest_line_cm-1": 1176, "its_intensity_km_per_mol": 6995, "total_intensity_km_per_mol": 24648, "highest_polar_longitudinal_frequency_cm-1": 1364, "lines": [{"frequency_cm-1": 92, "symmetry": "Ag", "relative_intensity": null, "raman_active": true, "kinetic_energy": "Sr 85%"}, {"frequency_cm-1": 97, "symmetry": "Au", "relative_intensity": 0, "raman_active": false, "kinetic_energy": "Sr 71%, O 16%"}, {"frequency_cm-1": 100, "symmetry": "Ag", "relative_intensity": null, "raman_active": true, "kinetic_energy": "Sr 94%"}, {"frequency_cm-1": 100, "symmetry": "Au", "relative_intensity": 0, "raman_active": false, "kinetic_energy": "Sr 78%"}, {"frequency_cm-1": 105, "symmetry": "Ag", "relative_intensity": null, "raman_active": true, "kinetic_energy": "Sr 93%"}, {"frequency_cm-1": 106, "symmetry": "Au", "relative_intensity": 1, "raman_active": false, "kinetic_energy": "Sr 75%"}, {"frequency_cm-1": 110, "symmetry": "Ag", "relative_intensity": null, "raman_active": true, "kinetic_energy": "Sr 74%, O 25%"}, {"frequency_cm-1": 113, "symmetry": "Au", "relative_intensity": 2, "raman_active": false, "kinetic_energy": "Sr 72%, O 16%"}, {"frequency_cm-1": 123, "symmetry": "Au", "relative_intensity": 0, "raman_active": false, "kinetic_energy": "Sr 73%"}, {"frequency_cm-1": 124, "symmetry": "Au", "relative_intensity": 2, "raman_active": false, "kinetic_energy": "Sr 46%, O 25%, Y 23%"}, {"frequency_cm-1": 131, "symmetry": "Ag", "relative_intensity": null, "raman_active": true, "kinetic_energy": "Sr 90%"}, {"frequency_cm-1": 136, "symmetry": "Ag", "relative_intensity": null, "raman_active": true, "kinetic_energy": "Sr 94%"}, {"frequency_cm-1": 147, "symmetry": "Ag", "relative_intensity": null, "raman_active": true, "kinetic_energy": "Sr 60%, O 35%"}, {"frequency_cm-1": 150, "symmetry": "Au", "relative_intensity": 3, "raman_active": false, "kinetic_energy": "O 31%, Sr 27%, Y 25%"}, {"frequency_cm-1": 151, "symmetry": "Ag", "relative_intensity": null, "raman_active": true, "kinetic_energy": "Sr 59%, O 38%"}, {"frequency_cm-1": 155, "symmetry": "Au", "relative_intensity": 3, "raman_active": false, "kinetic_energy": "O 41%, Y 20%, Sr 20%"}, {"frequency_cm-1": 157, "symmetry": "Au", "relative_intensity": 1, "raman_active": false, "kinetic_energy": "Sr 44%, O 23%, Y 20%"}, {"frequency_cm-1": 166, "symmetry": "Au", "relative_intensity": 3, "raman_active": false, "kinetic_energy": "O 44%, Sr 29%"}, {"frequency_cm-1": 166, "symmetry": "Ag", "relative_intensity": null, "raman_active": true, "kinetic_energy": "Sr 82%, O 16%"}, {"frequency_cm-1": 171, "symmetry": "Ag", "relative_intensity": null, "raman_active": true, "kinetic_energy": "Sr 87%"}, {"frequency_cm-1": 178, "symmetry": "Au", "relative_intensity": 2, "raman_active": false, "kinetic_energy": "O 58%, Sr 21%"}, {"frequency_cm-1": 184, "symmetry": "Au", "relative_intensity": 0, "raman_active": false, "kinetic_energy": "O 49%, Y 23%, Sr 21%"}, {"frequency_cm-1": 187, "symmetry": "Ag", "relative_intensity": null, "raman_active": true, "kinetic_energy": "O 83%", "motion": "shifts BO₃ groups"}, {"frequency_cm-1": 192, "symmetry": "Au", "relative_intensity": 11, "raman_active": false, "kinetic_energy": "O 65%, Sr 24%"}, {"frequency_cm-1": 193, "symmetry": "Ag", "relative_intensity": null, "raman_active": true, "kinetic_energy": "O 82%", "motion": "shifts BO₃ groups"}, {"frequency_cm-1": 195, "symmetry": "Au", "relative_intensity": 8, "raman_active": false, "kinetic_energy": "O 49%, Sr 38%"}, {"frequency_cm-1": 200, "symmetry": "Ag", "relative_intensity": null, "raman_active": true, "kinetic_energy": "O 84%"}, {"frequency_cm-1": 205, "symmetry": "Ag", "relative_intensity": null, "raman_active": true, "kinetic_energy": "O 85%"}, {"frequency_cm-1": 210, "symmetry": "Au", "relative_intensity": 5, "raman_active": false, "kinetic_energy": "O 56%, Sr 28%"}, {"frequency_cm-1": 211, "symmetry": "Ag", "relative_intensity": null, "raman_active": true, "kinetic_energy": "O 87%"}, {"frequency_cm-1": 216, "symmetry": "Ag", "relative_intensity": null, "raman_active": true, "kinetic_energy": "O 84%", "motion": "turns BO₃ groups"}, {"frequency_cm-1": 217, "symmetry": "Au", "relative_intensity": 4, "raman_active": false, "kinetic_energy": "O 69%, Sr 20%"}, {"frequency_cm-1": 219, "symmetry": "Au", "relative_intensity": 2, "raman_active": false, "kinetic_energy": "O 54%, Sr 21%"}, {"frequency_cm-1": 226, "symmetry": "Ag", "relative_intensity": null, "raman_active": true, "kinetic_energy": "O 87%"}, {"frequency_cm-1": 229, "symmetry": "Au", "relative_intensity": 1, "raman_active": false, "kinetic_energy": "O 74%"}, {"frequency_cm-1": 237, "symmetry": "Au", "relative_intensity": 3, "raman_active": false, "kinetic_energy": "O 83%", "motion": "turns BO₃ groups"}, {"frequency_cm-1": 238, "symmetry": "Ag", "relative_intensity": null, "raman_active": true, "kinetic_energy": "O 85%"}, {"frequency_cm-1": 248, "symmetry": "Au", "relative_intensity": 3, "raman_active": false, "kinetic_energy": "O 83%", "motion": "turns BO₃ groups"}, {"frequency_cm-1": 249, "symmetry": "Ag", "relative_intensity": null, "raman_active": true, "kinetic_energy": "O 83%"}, {"frequency_cm-1": 254, "symmetry": "Ag", "relative_intensity": null, "raman_active": true, "kinetic_energy": "O 88%", "motion": "turns BO₃ groups"}, {"frequency_cm-1": 260, "symmetry": "Au", "relative_intensity": 3, "raman_active": false, "kinetic_energy": "O 64%, Mn 20%", "motion": "shifts BO₃ groups"}, {"frequency_cm-1": 270, "symmetry": "Ag", "relative_intensity": null, "raman_active": true, "kinetic_energy": "O 83%", "motion": "shifts BO₃ groups"}, {"frequency_cm-1": 276, "symmetry": "Au", "relative_intensity": 12, "raman_active": false, "kinetic_energy": "O 74%"}, {"frequency_cm-1": 286, "symmetry": "Ag", "relative_intensity": null, "raman_active": true, "kinetic_energy": "O 85%", "motion": "shifts BO₃ groups"}, {"frequency_cm-1": 291, "symmetry": "Au", "relative_intensity": 0, "raman_active": false, "kinetic_energy": "O 83%", "motion": "turns BO₃ groups"}, {"frequency_cm-1": 296, "symmetry": "Ag", "relative_intensity": null, "raman_active": true, "kinetic_energy": "O 86%", "motion": "shifts BO₃ groups"}, {"frequency_cm-1": 298, "symmetry": "Au", "relative_intensity": 1, "raman_active": false, "kinetic_energy": "O 74%", "motion": "shifts BO₃ groups"}, {"frequency_cm-1": 303, "symmetry": "Au", "relative_intensity": 4, "raman_active": false, "kinetic_energy": "O 73%, Mn 16%"}, {"frequency_cm-1": 328, "symmetry": "Au", "relative_intensity": 4, "raman_active": false, "kinetic_energy": "O 80%", "motion": "turns BO₃ groups"}, {"frequency_cm-1": 333, "symmetry": "Ag", "relative_intensity": null, "raman_active": true, "kinetic_energy": "O 88%"}, {"frequency_cm-1": 335, "symmetry": "Ag", "relative_intensity": null, "raman_active": true, "kinetic_energy": "O 93%", "motion": "turns BO₃ groups"}, {"frequency_cm-1": 340, "symmetry": "Au", "relative_intensity": 4, "raman_active": false, "kinetic_energy": "O 79%", "motion": "turns BO₃ groups"}, {"frequency_cm-1": 349, "symmetry": "Ag", "relative_intensity": null, "raman_active": true, "kinetic_energy": "O 93%", "motion": "turns BO₃ groups"}, {"frequency_cm-1": 363, "symmetry": "Au", "relative_intensity": 1, "raman_active": false, "kinetic_energy": "O 63%, Mn 21%"}, {"frequency_cm-1": 370, "symmetry": "Au", "relative_intensity": 12, "raman_active": false, "kinetic_energy": "O 67%, Mn 27%"}, {"frequency_cm-1": 404, "symmetry": "Au", "relative_intensity": 5, "raman_active": false, "kinetic_energy": "Mn 49%, O 45%"}, {"frequency_cm-1": 428, "symmetry": "Ag", "relative_intensity": null, "raman_active": true, "kinetic_energy": "O 89%", "motion": "turns BO₃ groups"}, {"frequency_cm-1": 572, "symmetry": "Ag", "relative_intensity": null, "raman_active": true, "kinetic_energy": "O 91%", "motion": "bends BO₃ groups"}, {"frequency_cm-1": 575, "symmetry": "Au", "relative_intensity": 0, "raman_active": false, "kinetic_energy": "O 91%", "motion": "bends BO₃ groups"}, {"frequency_cm-1": 577, "symmetry": "Ag", "relative_intensity": null, "raman_active": true, "kinetic_energy": "O 91%", "motion": "bends BO₃ groups"}, {"frequency_cm-1": 579, "symmetry": "Au", "relative_intensity": 0, "raman_active": false, "kinetic_energy": "O 91%", "motion": "bends BO₃ groups"}, {"frequency_cm-1": 589, "symmetry": "Au", "relative_intensity": 0, "raman_active": false, "kinetic_energy": "O 90%", "motion": "bends BO₃ groups"}, {"frequency_cm-1": 589, "symmetry": "Ag", "relative_intensity": null, "raman_active": true, "kinetic_energy": "O 91%", "motion": "bends BO₃ groups"}, {"frequency_cm-1": 591, "symmetry": "Au", "relative_intensity": 0, "raman_active": false, "kinetic_energy": "O 91%", "motion": "bends BO₃ groups"}, {"frequency_cm-1": 594, "symmetry": "Ag", "relative_intensity": null, "raman_active": true, "kinetic_energy": "O 90%", "motion": "bends BO₃ groups"}, {"frequency_cm-1": 602, "symmetry": "Ag", "relative_intensity": null, "raman_active": true, "kinetic_energy": "O 91%", "motion": "bends BO₃ groups"}, {"frequency_cm-1": 610, "symmetry": "Ag", "relative_intensity": null, "raman_active": true, "kinetic_energy": "O 87%", "motion": "bends BO₃ groups"}, {"frequency_cm-1": 620, "symmetry": "Au", "relative_intensity": 0, "raman_active": false, "kinetic_energy": "O 86%", "motion": "bends BO₃ groups"}, {"frequency_cm-1": 630, "symmetry": "Au", "relative_intensity": 0, "raman_active": false, "kinetic_energy": "O 86%", "motion": "bends BO₃ groups"}, {"frequency_cm-1": 734, "symmetry": "Au", "relative_intensity": 8, "raman_active": false, "kinetic_energy": "B 78%, O 22%", "motion": "bends BO₃ groups"}, {"frequency_cm-1": 747, "symmetry": "Au", "relative_intensity": 8, "raman_active": false, "kinetic_energy": "B 79%, O 21%", "motion": "bends BO₃ groups"}, {"frequency_cm-1": 750, "symmetry": "Ag", "relative_intensity": null, "raman_active": true, "kinetic_energy": "B 75%, O 24%", "motion": "bends BO₃ groups"}, {"frequency_cm-1": 756, "symmetry": "Au", "relative_intensity": 4, "raman_active": false, "kinetic_energy": "B 79%, O 21%", "motion": "bends BO₃ groups"}, {"frequency_cm-1": 762, "symmetry": "Ag", "relative_intensity": null, "raman_active": true, "kinetic_energy": "B 77%, O 23%", "motion": "bends BO₃ groups"}, {"frequency_cm-1": 773, "symmetry": "Ag", "relative_intensity": null, "raman_active": true, "kinetic_energy": "B 76%, O 24%", "motion": "bends BO₃ groups"}, {"frequency_cm-1": 923, "symmetry": "Au", "relative_intensity": 0, "raman_active": false, "kinetic_energy": "O 98%", "motion": "stretches B–O symmetrically"}, {"frequency_cm-1": 924, "symmetry": "Ag", "relative_intensity": null, "raman_active": true, "kinetic_energy": "O 98%", "motion": "stretches B–O symmetrically"}, {"frequency_cm-1": 927, "symmetry": "Ag", "relative_intensity": null, "raman_active": true, "kinetic_energy": "O 99%", "motion": "stretches B–O symmetrically"}, {"frequency_cm-1": 933, "symmetry": "Au", "relative_intensity": 1, "raman_active": false, "kinetic_energy": "O 98%", "motion": "stretches B–O symmetrically"}, {"frequency_cm-1": 937, "symmetry": "Au", "relative_intensity": 0, "raman_active": false, "kinetic_energy": "O 99%", "motion": "stretches B–O symmetrically"}, {"frequency_cm-1": 939, "symmetry": "Ag", "relative_intensity": null, "raman_active": true, "kinetic_energy": "O 99%", "motion": "stretches B–O symmetrically"}, {"frequency_cm-1": 1157, "symmetry": "Ag", "relative_intensity": null, "raman_active": true, "kinetic_energy": "B 75%, O 25%", "motion": "stretches B–O antisymmetrically"}, {"frequency_cm-1": 1176, "symmetry": "Au", "relative_intensity": 100, "raman_active": false, "kinetic_energy": "B 76%, O 24%", "motion": "stretches B–O antisymmetrically"}, {"frequency_cm-1": 1202, "symmetry": "Au", "relative_intensity": 17, "raman_active": false, "kinetic_energy": "B 74%, O 26%", "motion": "stretches B–O antisymmetrically"}, {"frequency_cm-1": 1210, "symmetry": "Ag", "relative_intensity": null, "raman_active": true, "kinetic_energy": "B 74%, O 26%", "motion": "stretches B–O antisymmetrically"}, {"frequency_cm-1": 1224, "symmetry": "Au", "relative_intensity": 20, "raman_active": false, "kinetic_energy": "B 74%, O 26%", "motion": "stretches B–O antisymmetrically"}, {"frequency_cm-1": 1268, "symmetry": "Ag", "relative_intensity": null, "raman_active": true, "kinetic_energy": "B 72%, O 28%", "motion": "stretches B–O antisymmetrically"}, {"frequency_cm-1": 1296, "symmetry": "Au", "relative_intensity": 49, "raman_active": false, "kinetic_energy": "B 73%, O 27%", "motion": "stretches B–O antisymmetrically"}, {"frequency_cm-1": 1307, "symmetry": "Au", "relative_intensity": 33, "raman_active": false, "kinetic_energy": "B 73%, O 27%", "motion": "stretches B–O antisymmetrically"}, {"frequency_cm-1": 1311, "symmetry": "Ag", "relative_intensity": null, "raman_active": true, "kinetic_energy": "B 72%, O 28%", "motion": "stretches B–O antisymmetrically"}, {"frequency_cm-1": 1312, "symmetry": "Ag", "relative_intensity": null, "raman_active": true, "kinetic_energy": "B 72%, O 28%", "motion": "stretches B–O antisymmetrically"}, {"frequency_cm-1": 1318, "symmetry": "Ag", "relative_intensity": null, "raman_active": true, "kinetic_energy": "B 72%, O 28%", "motion": "stretches B–O antisymmetrically"}, {"frequency_cm-1": 1321, "symmetry": "Au", "relative_intensity": 5, "raman_active": false, "kinetic_energy": "B 73%, O 27%", "motion": "stretches B–O antisymmetrically"}]}, "structure": {"cell": {"a": 7.629, "b": 7.636, "c": 7.786, "alpha": 104.65, "beta": 105.67, "gamma": 105.36}, "sites": [["Sr", "2i", 0.1648, 0.2639, 0.6536], ["Sr", "2i", 0.2703, 0.6494, 0.1625], ["Sr", "2i", 0.3487, 0.8311, 0.7356], ["Y", "1a", 0, 0, 0], ["Mn", "1h", 0.5, 0.5, 0.5], ["B", "2i", 0.0518, 0.3743, 0.2978], ["B", "2i", 0.2968, 0.0498, 0.3782], ["B", "2i", 0.3793, 0.2985, 0.0398], ["O", "2i", 0.008, 0.819, 0.7219], ["O", "2i", 0.0679, 0.5523, 0.8009], ["O", "2i", 0.183, 0.2779, 0.985], ["O", "2i", 0.2015, 0.9302, 0.4528], ["O", "2i", 0.2345, 0.5003, 0.4315], ["O", "2i", 0.2786, 0.9899, 0.1892], ["O", "2i", 0.4284, 0.2346, 0.4993], ["O", "2i", 0.442, 0.1862, 0.9215], ["O", "2i", 0.4926, 0.5627, 0.7892]], "relaxed_in": "r²SCAN+U (U = 1.7 eV on Mn)", "starting_structure": "a calculated one from the Materials Cloud three-dimensional crystals database, as copied in the data set Massive Atomic Diversity"}, "ground_state": {"method": "r²SCAN+U", "program": "dft", "energy_above_hull_meV_per_atom": 0, "magnetic_order": "ferromagnetic", "kind_of_order_is_decided_in_this_method": false}, "notes_on_the_results": {"notes": ["The Born charges, as means over directions and each element's atoms, are 2.52 for Sr, 3.75 for Y, 3.11 for Mn, 2.10 for B and −1.92 for O. A line's dipole needn't follow from the mean Born charges, since their principal values run from 0.62 to 3.19 for B and from −3.09 to −1.13 for O.", "The remaining notes are on the crystal's structure and ground state.", "The crystal's relaxation began in space group R-3 with 32 atoms in the primitive cell, and didn't keep that symmetry.", "The magnetic order is undecided, since the lowest states are too close to rank with confidence. The spins lie 7.6 Å or more apart and hardly couple, so they would be paramagnetic at all but the lowest temperatures.", "The gap depends on the order: in r²SCAN+U and on the same k-points, another state, with opposed spins and no net moment, has a gap that is 0.07 eV wider."]}, "run_times": {"this_property": ["r²SCAN+U finite-difference Γ-point phonons with their ground state (32 atoms, 4×4×4 k-mesh, spin-polarised): 89 min on 16 vCPUs (AMD EPYC).", "r²SCAN+U single point with Berry-phase polarisation, 97 runs (32 atoms, 5×5×5 k-mesh, spin-polarised): 4.0 to 8.8 min each on 16 vCPUs, summing to 8.5 h.", "HSE06 single point (32 atoms, 3×3×3 k-mesh, spin-polarised): 12 min on 16 vCPUs (AMD EPYC).", "HSE06 DFPT permittivity and Born charges with their ground state (32 atoms, 3×3×3 k-mesh, spin-polarised): 26 min on 32 vCPUs (AMD EPYC).", "Together these used 177 vCPU-hours."]}}